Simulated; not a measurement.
{"formula": "Y3Ru4Ge13", "space_group": "Pm-3n", "property": "electric field gradients and quadrupole couplings", "method": {"name": "r²SCAN", "program": "dft", "known_error": "In our tests on 74 crystals, 83 quadrupole couplings of various elements lay typically 10% from the measured ones, and within 25% four times in five, though small ones can be far off."}, "notes": ["The gradients are for atoms at rest. Vzz is the tensor's principal value of largest size. A coupling is the size of eQVzz/h, for the isotope's tabulated quadrupole moment Q (Stone, IAEA, INDC(NDS)-0833, 2021). A site's number counts its element's sites in the structure's order."], "caution": "Some of these results are doubtful; see the notes after them.", "structure": {"cell": {"a": 8.995}, "sites": [["Y", "6c", 0.25, 0, 0.5], ["Ru", "8e", 0.25, 0.25, 0.25], ["Ge", "2a", 0, 0, 0], ["Ge", "24k", 0, 0.1462, 0.297]], "relaxed_in": "r²SCAN", "starting_structure": "a calculated one from the Materials Project"}, "values": {"sites": {"Y": {"Vzz_1e21_V_per_m2": 8.61, "asymmetry": 0.0}, "Ru": {"Vzz_1e21_V_per_m2": 2.67, "asymmetry": 0.0, "isotope": "101Ru", "quadrupole_coupling_size_MHz": 29.7, "highest_NQR_line_MHz": 8.9}, "Ge1": {"Vzz_1e21_V_per_m2": 0.0}, "Ge2": {"Vzz_1e21_V_per_m2": 19.0, "asymmetry": 0.77, "Vzz_axis": "at 87° to its shortest bond (to Ru)", "isotope": "73Ge", "quadrupole_coupling_size_MHz": 90.1, "highest_NQR_line_MHz": 14.3}}}, "ground_state": {"method": "r²SCAN", "program": "dft", "energy_above_hull_meV_per_atom": 62, "magnetic_order": "none"}, "notes_on_the_results": {"notes": ["By Löwdin's projections, Ge2's p orbital along the axis of Vzz holds 0.71 electrons, and the two across it 0.97 each on average. These counts move charge from anions to cations, so they compare only between sites with like neighbours, and to about 0.03 electron. In our tests such counts followed large changes of a gradient, but not always those of about 10%.", "At Y and Ru, a coarser mesh of k-points may change the gradient by up to a quarter, or by 0.04 × 10²¹ V/m² where it is small."]}, "run_times": {"this_property": ["r²SCAN single point with electric field gradients, 2 runs (40 atoms): 16 s (5×5×5 k-mesh) and 25 s (128 k-points) on 16 vCPUs.", "r²SCAN single point (40 atoms, 128 k-points): 24 s on 16 vCPUs (AMD EPYC).", "Together these used 17 vCPU-minutes."]}}